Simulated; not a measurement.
{"formula": "Mn3IrGe", "space_group": "P2_13", "property": "phonon-limited electrical resistivity", "method": {"name": "An attempt at harmonic phonons and their coupling to each spin's electrons by linear response in PBEsol, without spin–orbit coupling", "program": "dft", "known_error": "It leaves out magnons and disorder of the spins, and in our tests it gave 0.24 to 0.79 times the measured resistivities of seven magnets that are ordered at 300 K, and Fe's current a polarisation of 21%, against 77% measured in a film (arXiv:2412.20531)."}, "notes": ["It's in PBEsol since we don't run r²SCAN's linear response on magnets.", "The remaining notes are on the crystal's structure and ground state.", "A non-collinear magnetic order, of which none was calculated, may be lower.", "r²SCAN can give a metal moments that are too large, or that the real one lacks, and can choose the wrong order.", "r²SCAN's large moments on Mn made several metals' volumes over 5% too large in our tests."], "caution": "The crystal's structure or ground state is in some doubt; see the notes after the results.", "values": {"resistivity_300K_microohm_cm": null}, "structure": {"cell": {"a": 6.638}, "sites": [["Mn", "12b", 0.0472, 0.1314, 0.7937], ["Ir", "4a", 0.5642, 0.5642, 0.5642], ["Ge", "4a", 0.1891, 0.1891, 0.1891]], "relaxed_in": "r²SCAN", "starting_structure": "a calculated one from the Materials Project"}, "measured": ["The measured Néel temperature is 225 ± 10 K (quoted by Hall et al., Physical Review Materials, 2023)."], "ground_state": {"method": "r²SCAN", "program": "dft", "energy_above_hull_meV_per_atom": 0, "magnetic_order": "ferrimagnetic", "kind_of_order_is_decided_in_this_method": false}, "notes_on_the_results": {"notes": ["No value is given. Its phonons are real at the calculated wavevectors but come out imaginary between them, which can be a sign of a nearly unstable crystal, or only of interpolating a magnet's phonons. One such is 1.4i meV, at q = (0.25, 0, 0) in the reciprocal axes of the cell that is given, which may be a real instability or the interpolation's fault. There were 2 runs, in which the phonons' mesh, the k-points and the Fermi surface's mesh stood for supercells of the following widths. At 11, 33 and 89 Å, some phonons came out imaginary between the calculated wavevectors. At 13, 39 and 103 Å, the run couldn't be completed. For the linear response, the crystal was first relaxed again in PBEsol, where its volume is 9.3% smaller. The moments within its atoms' spheres are 26% below the ground state's, and its net moment is 2.54 μB per formula unit, against the ground state's 3.49.", "The remaining notes are on the crystal's structure and ground state.", "The magnetic order is undecided, since the lowest states are too close to rank with confidence.", "In its magnetic order, a distortion strains the crystal by up to 1.6% and shifts atoms by up to 0.07 Å, which is averaged out in the structure that is given."]}, "run_times": {"this_property": ["PBEsol single point (20 atoms, 36 k-points, spin-polarised): 42 s on 4 vCPUs (Intel Xeon).", "PBEsol single point (20 atoms, 320 k-points, spin-polarised): 24 s on 16 vCPUs (AMD EPYC).", "PBEsol relaxation (20 atoms, 128 k-points, spin-polarised, 9 steps): 36 s on 16 vCPUs (AMD EPYC).", "PBEsol DFPT electron–phonon coupling with its ground state and Boltzmann resistivity, stopped early after an imaginary phonon (20 atoms, 108 k-points, 4-point q-mesh, spin-polarised): 1.9 h on 60 vCPUs (AMD EPYC).", "PBEsol DFPT electron–phonon coupling with its ground state and Boltzmann resistivity, unfinished (20 atoms, 216 k-points, 8-point q-mesh, spin-polarised): 20 h on 60 vCPUs (Intel Xeon).", "Together these used 1316 vCPU-hours."]}}